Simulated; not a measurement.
{"formula": "NbPd6Bi", "space_group": "P4/mmm", "property": "relaxed structure and formation energy", "method": {"name": "r²SCAN", "program": "our DFT code", "known_error": "On alloys and other crystals with few anions or none in our tests, it missed measured formation enthalpies by 0.05 eV per atom and volumes by 1.5% on average. Its competing phases and elements may have used any of our builds. Put on one zero, their energies agreed within 0.13 meV per atom in nine of ten, but about one magnetic run in fifty ended in another state."}, "notes": ["A learned potential took the relaxation's first steps, and DFT finished it. No distortion of lower symmetry was looked for, except any that an order of spins or orbitals brings, so the crystal may be unstable against one.", "The values with spin–orbit coupling rest on a further run, with no atom moved. All the others leave it out. In our tests on six compounds, our DFT code and VASP differed by 0.01 eV per atom on average in the coupling's effect on the formation energy.", "The hull is built from a list of measured and predicted phases of these elements, in the same method. Most of those were relaxed by a learned potential and then loosely by DFT, which in a few left the potential's cell as it was.", "In our tests the cohesive energies of 22 transition metals missed by 0.4 eV per atom on average, and a compound carries its elements' errors in proportion.", "Without spin–orbit coupling, which lowers free atoms of Tl, Pb, Bi and Po, the cohesive energy is too high.", "The states at the Fermi level are averaged over about 0.1 eV.", "A label such as Pd1 counts that element's sites, in the structure's order.", "The formation energy is relative to bcc Nb, fcc Pd (ferromagnetic in r²SCAN, unlike the real metal; the moments lower that metal by about 10 meV per Pd atom) and rhombohedral Bi.", "Our list of phases has no other structure of this formula, so none was compared."], "structure": {"cell": {"a": 4.001, "c": 8.168}, "sites": [["Nb", "1a", 0, 0, 0], ["Pd", "1c", 0.5, 0.5, 0], ["Pd", "1d", 0.5, 0.5, 0.5], ["Pd", "4i", 0, 0.5, 0.2292], ["Bi", "1b", 0, 0, 0.5]], "relaxed_in": "r²SCAN", "before_relaxation": {"source": "a calculated one from the Alexandria database", "space_group": "P4/mmm", "cell": {"a": 4.04, "c": 8.238}, "sites": [["Nb", "1a", 0, 0, 0], ["Pd", "1c", 0.5, 0.5, 0], ["Pd", "1d", 0.5, 0.5, 0.5], ["Pd", "4i", 0, 0.5, 0.2297], ["Bi", "1b", 0, 0, 0.5]]}}, "values": {"formation_energy_eV_per_atom": -0.309, "energy_above_hull_meV_per_atom": 36, "cohesive_energy_eV_per_atom": 4.47, "band_gap_eV": 0.0, "states_at_fermi_level_per_eV_per_atom": 0.64, "unenhanced_sommerfeld_coefficient_mJ_per_K2_per_mol_of_atoms": 1.51, "density_g_per_cm3": 11.94, "volume_Å3_per_atom": 16.34, "magnetic_order": "none", "formation_energy_with_spin_orbit_eV_per_atom": -0.292, "band_gap_with_spin_orbit_eV": 0.0, "states_at_fermi_level_with_spin_orbit_per_eV_per_atom": 0.55, "dimensions_of_bonding": 3, "is_polar": false, "nearest_neighbours_Å": {"Nb–Pd": 2.74, "Pd–Pd": 2.74, "Pd–Bi": 2.83}, "neighbours": {"Nb": "12 Pd (8 at 2.74 and 4 at 2.83 Å) [cuboctahedron]", "Pd1": "8 Pd at 2.74 Å and 4 Nb at 2.83 Å [cuboctahedron]", "Pd2": "4 Bi at 2.83 Å and 8 Pd at 2.98 Å [cuboctahedron]", "Pd3": "2 Nb at 2.74 Å, 8 Pd (2 at 2.74, 4 at 2.83 and 2 at 2.98 Å) and 2 Bi at 2.98 Å [cuboctahedron]", "Bi": "12 Pd (4 at 2.83 and 8 at 2.98 Å) [cuboctahedron]"}, "lowest_mixture_of_other_formulas": [{"formula": "Pd5Bi2", "space_group": "C2/m", "share_of_atoms": 0.438, "formation_energy_eV_per_atom": -0.256, "structure_is_from": "the Materials Project"}, {"formula": "NbPd3", "space_group": "Pmmn", "share_of_atoms": 0.375, "formation_energy_eV_per_atom": -0.442, "structure_is_from": "the Materials Project"}, {"formula": "NbPd5", "space_group": "Cmmm", "share_of_atoms": 0.188, "formation_energy_eV_per_atom": -0.357, "structure_is_from": "Alexandria"}], "energy_above_that_mixture_meV_per_atom": 36}, "notes_on_the_results": {"notes": ["No lower state came from starting with parallel or opposed spins."]}, "run_times": {"relaxation_and_ground_state": ["The learned potential PET-MAD, first guess at the structure, which DFT may not use (8 atoms): 12 s on 4 vCPUs (AMD EPYC).", "Our DFT code, r²SCAN single point, 10 runs: from 7 s (8 atoms, 300 k-points, light settings) to 24 s (16 atoms, 150 k-points, spin-polarised, light settings) on 4 vCPUs (AMD EPYC), summing to 2.2 min.", "Our DFT code, r²SCAN single point, 2 runs (16 atoms, spin-polarised, light settings): 11 s (196 k-points) and 13 s (150 k-points) on 16 vCPUs (AMD EPYC).", "Our DFT code, r²SCAN relaxation (8 atoms, 294 k-points, 6 steps): 19 s on 4 vCPUs (AMD EPYC).", "Our DFT code, r²SCAN single point with band energies (8 atoms, 384 k-points, bands at 160 k-points): 20 s on 4 vCPUs (AMD EPYC).", "Our DFT code, r²SCAN single point with density of states (8 atoms, 144 k-points, 1,152-point k-mesh for the density of states): 18 s on 4 vCPUs (AMD EPYC).", "Our DFT code, r²SCAN+SOC single point with density of states (8 atoms, 144 k-points, 1,152-point k-mesh for the density of states): 20 s on 16 vCPUs (AMD EPYC).", "Together these used 25 vCPU-minutes."]}}